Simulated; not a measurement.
{"formula": "CsNa2Cu3P2", "space_group": "R-3m", "property": "relaxed structure and formation energy", "method": {"name": "r²SCAN", "program": "dft", "known_error": "On compounds other than oxides and halides in our tests, it missed measured formation enthalpies by 0.06 eV per atom and volumes by 1.6% on average. Its competing phases and elements may have used any of our builds. Put on one zero, their energies agreed within 0.13 meV per atom in nine of ten, but about one magnetic run in fifty ended in another state."}, "notes": ["A learned potential took the relaxation's first steps, and DFT finished it. No distortion of lower symmetry was looked for, except any that an order of spins or orbitals brings, so the crystal may be unstable against one.", "The hull is built from a list of measured and predicted phases of these elements, in the same method. Most of those were relaxed by a learned potential and then loosely by DFT, which in a few left the potential's cell as it was.", "In our tests the cohesive energies of 22 transition metals missed by 0.4 eV per atom on average, and a compound carries its elements' errors in proportion.", "The formation energy is relative to bcc Cs, bcc Na, fcc Cu and black P (measured enthalpies usually start from red P or else from white P, which lies higher).", "Our list of phases has no other structure of this formula, so none was compared."], "caution": "Some of these results are doubtful; see the notes after them.", "values": {"formation_energy_eV_per_atom": -0.403, "energy_above_hull_meV_per_atom": 0, "cohesive_energy_eV_per_atom": 3.06, "band_gap_eV": 0.53, "gap_is_direct": true, "least_direct_gap_eV": 0.53, "density_g_per_cm3": 3.94, "volume_Å3_per_atom": 22.71, "magnetic_order": "none", "dimensions_of_bonding": 3, "is_polar": false, "nearest_neighbours_Å": {"Cu–P": 2.25, "Na–P": 3.02, "Cs–P": 3.72}, "neighbours": {"Cs": "6 P at 3.72 Å [CsP₆ octahedron]", "Na": "3 P at 3.02 Å [NaP₃ trigonal plane]", "Cu": "2 P at 2.25 Å (180° apart) and 4 Cu at 2.61 Å", "P": "3 Cu at 2.25 Å, 3 Na at 3.02 Å and 3 Cs at 3.72 Å"}, "shortest_distances_of_other_pairs_Å": {"Na–Cu": 3.08, "Na–Na": 3.26, "Cs–Na": 3.74}, "lowest_mixture_of_other_formulas": [{"formula": "Na3Cu3P2", "space_group": "R-3m", "share_of_atoms": 0.667, "formation_energy_eV_per_atom": -0.407, "structure_is_by_analogy": true}, {"formula": "Cs3Cu3P2", "space_group": "R-3m", "share_of_atoms": 0.333, "formation_energy_eV_per_atom": -0.385, "structure_is_by_analogy": true}], "energy_above_that_mixture_meV_per_atom": -4}, "structure": {"cell": {"a": 5.228, "c": 23.025}, "sites": [["Cs", "3a", 0, 0, 0], ["Na", "6c", 0, 0, 0.4293], ["Cu", "9d", 0.5, 0, 0.5], ["P", "6c", 0, 0, 0.2391]], "relaxed_in": "r²SCAN", "before_relaxation": {"source": "a calculated one, made by putting other elements into a structure from the Materials Project or the Crystallography Open Database and relaxing it with the learned potential PET-OMat", "space_group": "R-3m", "cell": {"a": 5.315, "c": 22.512}, "sites": [["Cs", "3a", 0, 0, 0], ["Na", "6c", 0, 0, 0.4282], ["Cu", "9d", 0.5, 0, 0.5], ["P", "6c", 0, 0, 0.2407]]}}, "notes_on_the_results": {"notes": ["With a gap as narrow as this crystal's, r²SCAN can put the wrong valley lowest, as it does in Ge.", "Through its 3 P, Na shares corners with 6 Na (Na–P–Na 120°). That count leaves out Cs and Cu.", "No moments survive from a start with parallel spins.", "The band gap is direct, at the zone-boundary point k = (0, 0, 1.5). Here k is in the reciprocal axes of the conventional cell.", "At its size, the gap in r²SCAN is typically 20 to 40% too narrow, by our tests, and can be under half the real one."]}, "run_times": {"relaxation_and_ground_state": ["The learned potential PET-MAD, first guess at the structure, which DFT may not use (8 atoms): 14 s on 4 vCPUs (AMD EPYC).", "r²SCAN single point, 2 runs (8 atoms): 9 s (49 k-points, spin-polarised) and 9 s (196 k-points) on 4 vCPUs (Intel Xeon).", "r²SCAN relaxation (8 atoms, 49 k-points, 6 steps): 12 s on 4 vCPUs (Intel Xeon).", "r²SCAN single point with band energies, 2 runs (8 atoms, 196 k-points): 12 s (bands at 12 k-points) and 21 s (bands at 90 k-points) on 4 vCPUs (Intel Xeon).", "Together these used 5.1 vCPU-minutes."]}}